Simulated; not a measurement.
{"fragment": "cyclo[C(CH3)(O)CHCHCHCH]", "formula": "C6H7O", "face": "Pt(111)", "about": "Part of a network of reactions for the thermal atomic layer deposition of Pt on itself. The slab was cut from the crystal at rev-vdW-DF2's lattice (a = 3.954 Å), and is 6.8 Å thick, with its lowest 50% of atoms held. In rev-vdW-DF2's tests of this slab with Cl, CO and an adatom, a finer k-mesh than the energies' moved an energy of adsorption by up to 0.02 eV (1.5%), a wider cell (where the site was the same) by 0.03 eV (1.7%), and more held layers by 0.04 eV (2.7%), where the percentages are of those energies' mean size.", "method": "Plane-wave PAW DFT. rev-vdW-DF2 made the structures and vibrations, from starts that learned potentials proposed, and r²SCAN+rVV10, optB88-vdW and RPBE are single points on those structures. optB88-vdW is close kin to rev-vdW-DF2, so their agreement shows little, and RPBE has no dispersion, so it binds large fragments too weakly. A star marks what is adsorbed. Each fragment is alone in its cell on a clean face, where a film that grows is crowded and rough. Energies are electronic, with no zero-point energy unless they say so. The slab is Pt76, with its lowest 38 atoms held, in a cell of 1.29 nm² by 25 Å, with a dipole correction. Its k-mesh is 2×2 shifted for structures and 3×3 shifted for energies, which are extrapolated from a Gaussian smearing of 0.2 eV. Each energy had a search for lower electronic states. rev-vdW-DF2's also tested for a magnet, and the other methods have spin only where it found one. Free molecules and solids were relaxed in rev-vdW-DF2 too, in cells and meshes of their own, and each method has one cutoff for them and the slab. Atoms count as bonded within 1.22 times the sum of their covalent radii plus 0.1 Å, and hollows of different stacking aren't told apart. Wavenumbers are with the slab held still, so by the reduced mass the stretch of a bond to one of its atoms is too low, by up to about half where that atom is much the lighter.", "search": "The learned potential PET-MAD relaxed 112 starts, which were made by docking it at random sites. It then tried 96 changes to the lowest. Another learned potential relaxed 144 more starts. DFT relaxed 3 of the proposed structures.", "known_errors": ["Against 9 binding energies of H, O and small molecules on Ru, Rh and Ir, derived from measurements, the mean absolute error was 0.33 eV (29% of the mean size) in rev-vdW-DF2, 0.49 (43%) in r²SCAN+rVV10, 0.33 (29%) in optB88-vdW and 0.29 (25%) in RPBE. In rev-vdW-DF2, all of them were too strong. RPBE's error is mostly that of NH₃ and two alkanes, which it binds too weakly or not at all. In rev-vdW-DF2, 7 differences between them of over 0.2 eV (0.61 on average) were 25% off, and 100% had the right sign. So rev-vdW-DF2 missed our pass mark (0.2 eV and 25%, with differences under 50% off and 85% right in sign). Trends between faces are barely tested. No measured case had a halogen, a precursor or a large ligand, or was on Mo or a compound.", "A random 75 early fragments were searched again, about three times as hard and from another seed. In rev-vdW-DF2 that found a state over 0.1 eV lower (3% of a mean formation energy) in 6 of them, by at most 0.8 eV. The larger ones among them had had about 50 to 65 starts on PET-MAD, where later ones have 112."], "first_starts_that_became_something_else_on_PET-MAD": {"[CH3][C]12[CH][CH][CH][CH]1[O]2*": 10, "cyclo[C(CH3)(O)CHCCHCH]* + H*": 5, "CH3C(O)CHCHCHCH*": 2, "[CH3][C]12[CH][CH][C][CH]1[O]2* + H*": 1, "others": 2}, "formation_energy_eV": {"reaction": "6 CH4(g) + H2O(g) → cyclo[C(CH3)(O)CHCHCHCH]* + 9.5 H2(g)", "rev-vdW-DF2": 5.6, "r²SCAN+rVV10": 6.03, "optB88-vdW": 5.65, "RPBE": 8.22, "range": "2.62 eV, 41% of their mean size (0.43 eV without RPBE)", "signs": "agree"}, "in_rev-vdW-DF2": {"bonded": "O to 1 Pt; C to 1 Pt (×4)", "bonds_to_the_slab_Å": {"O6–Pt(s)": [2.01], "C7–Pt(s)": [2.08], "C9–Pt(s)": [2.14], "C11–Pt(s)": [2.26], "C13–Pt(s)": [2.16]}, "own_bonds_Å": {"C1–C5": 1.54, "C5–O6": 1.4, "C5–C7": 1.57, "C7–C9": 1.51, "C9–C11": 1.48, "C5–C13": 1.53, "C11–C13": 1.42}, "bader_charge_e": -0.23, "bader_charges_e": {"C1": 0.02, "C5": 0.56, "O6": -0.89, "C7": -0.06, "C9": -0.05, "C11": -0.06, "C13": -0.06}, "work_function_eV": {"clean": 5.95, "with_it": 5.04}, "d_band_centre_of_the_bonded_atoms_when_clean_eV": -2.18, "largest_move_of_a_slab_atom_Å": 0.21, "wavenumbers_cm-1": "108 135 155 201 232 242 321 366 420 476 530 585 628 651 711 791 839 862 900 910 929 937 978 993 1022 1050 1106 1125 1195 1234 1299 1337 1361 1420 1436 2944 2992 3004 3020 3030 3061 3075", "poses_and_their_eV_above_it_on_the_structures_mesh": [["O to 1 Pt; C to 1 Pt (×4)", 0.0], ["O to 1 Pt; C to 1 Pt (×4)", 0.02], ["O to 1 Pt; C to 1 Pt (×4)", 0.39]], "structure_Å": "C1 0.00 0.00 4.08; H2 1.02 -0.17 4.47; H3 -0.61 -0.89 4.29; H4 -0.44 0.87 4.59; C5 0.05 0.23 2.56; O6 0.59 -0.96 2.03; C7 -1.38 0.66 2.06; H8 -2.21 0.17 2.60; C9 -1.40 2.16 2.08; H10 -2.14 2.68 2.71; C11 0.01 2.59 2.17; H12 0.29 3.62 2.41; C13 0.87 1.47 2.26; H14 1.90 1.54 2.63; Pt(s) 1.01 -0.94 0.06; Pt(s) -1.63 0.16 0.05; Pt(s) -1.92 2.92 0.14; Pt(s) 0.78 1.94 0.15"}, "run_times": ["a search for a fragment's poses with the learned potential PET-MAD (90 atoms): 906 s on 16 vCPUs (Intel Xeon).", "relaxations with a learned potential, and not DFT (90 atoms): 18 s on one shared H100.", "rev-vdW-DF2 relaxation of a slab, 4 runs (76 to 90 atoms): 85 to 289 s each on 16 vCPUs (Intel Xeon).", "rev-vdW-DF2 single point on a slab, with a search for lower electronic states, 3 runs (76 to 90 atoms): 26 to 562 s each on 16 vCPUs (AMD EPYC).", "r²SCAN+rVV10 single point on a slab, with a search for lower electronic states, 2 runs (76 to 90 atoms): 201 to 371 s each on 16 vCPUs (AMD EPYC, Intel Xeon).", "optB88-vdW single point on a slab, with a search for lower electronic states, 2 runs (76 to 90 atoms): 106 to 113 s each on 16 vCPUs (AMD EPYC).", "RPBE single point on a slab, with a search for lower electronic states, 2 runs (76 to 90 atoms): 62 to 88 s each on 16 vCPUs (AMD EPYC, Intel Xeon).", "rev-vdW-DF2 force constants of an adsorbate by finite differences in the DFT code, 3 runs (90 atoms): 611 to 835 s each on 16 vCPUs (AMD EPYC, Intel Xeon)."]}